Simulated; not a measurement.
{"formula": "YRhZn", "space_group": "Pnma", "property": "optical response and colour of a metal", "method": {"name": "r²SCAN", "program": "dft", "known_error": "In our tests on 21 metals, its reflectance near 633 nm missed the measured one by 4 percentage points in the median, but by 19 to 28 in copper, TiN and AuAl₂, and in an earlier test by 38 in VN."}, "notes": ["The spectrum is that of independent particles, without local fields or spin–orbit coupling. The free electrons' damping isn't calculated, but taken as 0.1 eV. The transitions between bands are smeared by 0.1 eV, and their lifetimes, which would smooth peaks and dips, are left out.", "A reflectance is a flat surface's at normal incidence, and the colour is that of its mirror reflection in daylight. They and ε are means over polarisations. The film is free-standing and has that mean ε, and the sunlight is AM1.5G. The sphere is far smaller than the wavelength, and a value for a range is a mean over photon energy. The dip is the lowest clear local minimum from 390 to 750 nm, and its place is only rough.", "The lowest plasmon is taken as the first energy at which ε₁ rises through zero with an ε₂ under 2, or under 5 if that zero is sharp. The strongest peak of energy loss can lie far higher. Over 8 eV ε₁ often grazes zero, so the plasmon can be many eV wide, and another zero could have counted. Its energy hasn't been tested against measurement."], "caution": "The crystal's structure or ground state is in some doubt; see the notes after the results.", "values": {"unscreened_plasma_energy_of_free_electrons_eV": 3.93, "least_unscreened_plasma_energy_over_polarisations_eV": 3.03, "polarisation_of_plasmon_and_onset": "along b", "lowest_plasmon_eV": 12.97, "interband_onset_eV": null, "reflectance_percent": {"450 nm": 55, "550 nm": 56, "633 nm": 57, "650 nm": 57}, "permittivity_at_633_nm": {"ε1": -2.1, "ε2": 24}, "dip_in_reflectance": {"wavelength_nm": 430, "reflectance_percent": 55}, "interband_ε2": {"0.5 eV": 63, "0.75 eV": 39, "1 eV": 38, "1.25 eV": 29, "1.5 eV": 25, "2 eV": 23, "3 eV": 15, "5 eV": 5.4}, "plasmonic_quality_−ε1/ε2_at_633_nm": 0.09, "colour_CIELAB": {"L*": 80, "a*": 1, "b*": 1, "C*": 1}, "sunlight_absorbed_by_an_opaque_piece_percent": 40, "daylight_through_a_10_nm_film_percent": 22, "width_of_hyperbolic_range_eV": 0.0, "absorption_of_a_small_sphere_in_water_um2_per_um3": {"400 to 700 nm": 14, "700 to 1350 nm": 5.1}, "mean_interband_ε2_from_800_to_2500_nm": 36}, "structure": {"cell": {"a": 6.912, "b": 4.056, "c": 7.993}, "sites": [["Y", "4c", 0.0347, 0.25, 0.1859], ["Rh", "4c", 0.2605, 0.25, 0.8801], ["Zn", "4c", 0.1409, 0.25, 0.5652]], "relaxed_in": "r²SCAN", "starting_structure": "a calculated one from the Materials Project"}, "ground_state": {"method": "r²SCAN", "program": "dft", "energy_above_hull_meV_per_atom": 0, "magnetic_order": "none"}, "notes_on_the_results": {"notes": ["The free electrons' plasma energy is 3.93 eV (4.0 along a, 4.6 along b and 3.0 along c). The plasmon is given for light polarised along b, where the crystal conducts best. That polarisation's ε₁ first rises through zero at 1.57 eV, but with an ε₂ of 25 that is too damped to count as a plasmon. The lowest zero that is sharp, or has little loss, is the plasmon at 12.97 eV.", "For light polarised along b, the ε₂ of the transitions between bands is already over 1 at 0.3 eV, the lowest energy that is looked at, so no onset is given. A clear window, in which it stays under 1 just above the plasmon, is looked for only where the plasmon lies under 5 eV.", "At 633 nm, by axis, ε is −3.8 + 26i along a, −3.3 + 27i along b and 0.81 + 18i along c. Depending on the polarisation, it reflects 60% along a, 61% along b and 51% along c, a contrast of 9 points by the unrounded values.", "The absorption of a small sphere of it in water has no strong, clear peak between 0.5 and 5 eV, but rises to 93 μm² per μm³ by 5 eV. The sphere's plasmon needs ε₁ near −3.5 and a small ε₂.", "From 1.83 eV to 2.59 eV, ε₁ is negative for one polarisation and positive for another, and that is the widest of several such stretches. But to count as hyperbolic it has to be larger in size than ε₂ in both, and no such range is 0.05 eV wide. Within that stretch it comes nearest at 2.32 eV, where ε is −4.9 + 19i along a, −5.2 + 20i along b and 1.8 + 18i along c.", "The remaining notes are on the crystal's structure and ground state.", "Learned potentials relaxed some other structures of this formula and put them higher, and DFT didn't calculate them, so one may still be lower."]}, "run_times": {"this_property": ["r²SCAN single point with independent-particle optics (12 atoms, 270 k-points, 135-point k-mesh for the optics, 190 bands, k·p interpolation between the k-points): 2.8 min on 4 vCPUs (AMD EPYC)."]}}